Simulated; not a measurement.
{"formula": "Si3N4", "space_group": "Fd-3m", "property": "point defect", "of": {"defect": "Cr on Si's site", "site": ["Si", "8a", 0.125, 0.125, 0.125]}, "method": {"name": "r²SCAN supercell at one k-point, searched from several starting structures in PBEsol, corrected for its size, and set against HSE06's band edges", "program": "VASP 6.6.1, with our DFT code for the band edges and the permittivity, and pydefect 0.10.1 for the correction", "known_error": "Twenty-nine levels of Ti to Cu, nearly all in tetrahedral semiconductors, were 0.2 eV from measured ones on average, but both in gaps of over 3.5 eV were 0.8 too high; formation energies were 0.5 eV off for Schottky and Frenkel pairs, nearly all in halides, and a like calculation of neutral oxygen vacancies was 0.8 eV off."}, "notes": ["The remaining notes are on the crystal's structure and ground state.", "The gap in r²SCAN is typically 20 to 30% too narrow, by our tests."], "caution": "Some of these results are doubtful; see the notes after them.", "structure": {"origin_choice": 2, "cell": {"a": 7.73}, "sites": [["Si", "8a", 0.125, 0.125, 0.125], ["Si", "16d", 0.5, 0.5, 0.5], ["N", "32e", 0.2574, 0.2574, 0.2574]], "relaxed_in": "r²SCAN", "starting_structure": "a calculated one from the Open Quantum Materials Database"}, "values": {"host_band_gap_eV": 4.75, "stable_charges": [2, 1, 0, -1, -2], "transition_levels": [{"charges": "+2/+1", "above_valence_band_eV": 1.1, "below_conduction_band_eV": 3.65}, {"charges": "+1/0", "above_valence_band_eV": 1.25, "below_conduction_band_eV": 3.5}, {"charges": "0/-1", "above_valence_band_eV": 3.35, "below_conduction_band_eV": 1.4}, {"charges": "-1/-2", "above_valence_band_eV": 4.44, "below_conduction_band_eV": 0.31}], "formation_energy_with_fermi_level_at_valence_band_top_eV": {"+2": -0.17, "+1": 0.93, "0": 2.18, "-1": 5.53, "-2": 9.96, "-3": 15.32}, "formation_energy_with_fermi_level_in_mid_gap_eV": 2.18, "growth_for_these_energies": {"favours_the_defect": "most", "chemical_potentials_from_elements_at_0_K_eV": {"Cr": -0.69, "Si": -1.24}, "in_equilibrium_with": ["N₂ gas at 1000 K and 1 bar", "solid CrN from the Materials Project"]}, "unpaired_electrons": {"+2": 0, "+1": 1, "0": 2, "-1": 3, "-2": 4}, "capture_of_a_carrier": {"charge_before": -1, "captures": "hole", "zero_phonon_line_eV": 3.35, "relaxation_energy_eV": 0.68, "mean_phonon_energy_meV": 100, "huang_rhys_factor": 6.9, "classical_barrier_to_nonradiative_capture_eV": 2.59, "emission_peak_if_radiative_eV": 2.66, "emission_width_at_300_K_eV": 0.63}}, "ground_state": {"method": "r²SCAN", "program": "our DFT code", "energy_above_hull_meV_per_atom": 161, "magnetic_order": "none"}, "notes_on_the_results": {"notes": ["Charges from +2 to −4 were calculated, in a supercell of 84 atoms whose images lie 9.5 Å apart. There, at one mean-value k-point, away from Γ, VASP relaxed 35 defect structures with PBEsol, and then, with r²SCAN, the best at each charge that the defect held. A relaxation stops, often at its first step in the second functional, once it is predicted to gain under 4 meV more in the first or 8 meV in the second, and that gain is counted. One that runs out of steps may have up to 50 meV left. The size correction (after Kumagai and Oba) uses a static permittivity of 12.0. Of two sites it is on the one that is lowest at a charge of +2, by 0.89 eV in PBEsol. Its other charges were started only there, and on another site its levels may differ.", "Aligned by the mean electrostatic potential, HSE06's valence-band top lies 0.69 eV below r²SCAN's, and its conduction-band bottom 0.05 eV above r²SCAN's, whose gap is 4.02 eV with the supercell's settings. Unless it is said below, a deep level stays put while those edges move, so its depth changes by that edge's shift.", "At a charge of +2, it has 4 N at 1.75 Å, where Si had 4 N at 1.77 Å. At a charge of +1, with one unpaired electron and 83% of the atoms' spin on one Cr, it has 4 N at 1.79 Å, where Si had 4 N at 1.77 Å. At a charge of 0, with two unpaired electrons and 92% of the atoms' spin on one Cr, it has 4 N at 1.85 Å, where Si had 4 N at 1.77 Å. At a charge of −1, with three unpaired electrons and 93% of the atoms' spin on one Cr, it has 4 N at 1.91 Å, where Si had 4 N at 1.77 Å. At a charge of −2, with four unpaired electrons and 92% of the atoms' spin on one Cr, it has 4 N at 1.96 Å, where Si had 4 N at 1.77 Å.", "At a charge of −1 the defect can capture a hole from the valence-band top, which frees 3.35 eV. The atoms then move, by 0.8 amu^½ Å in mass-weighted distance, and give 0.68 eV to phonons, so the emission peaks at 2.66 eV. Of that relaxation, 0.26 eV is the correction for the cell's size, mostly for the ions' polarisation beyond it. The motion and its forces are only those within the cell. By the forces that set off that motion, the phonons' mean energy is 100 meV, and so the Huang–Rhys factor is 6.9. That makes the band 0.61 eV wide at half its height in the cold, and 0.63 eV at 300 K. The two states' parabolas cross 2.6 eV up, which is the classical barrier to capture without light. Any error in HSE06's gap passes into these energies. Stiff modes rule the phonons' mean energy, so the Huang–Rhys factor is a lower bound. This isn't the light of a transition within Cr's own d or f shells, which wasn't calculated. In our tests in GaN, this method's emission peaks were 0.15 to 0.9 eV too low.", "At a charge of 0 at least one starting structure didn't settle, or rearranged the whole cell, and is left out. Where Cr has a partly filled d or f shell, its levels are less sure, since r²SCAN misplaces such a shell.", "With the Fermi level at the valence-band top, the formation energy is 24.16 eV at a charge of −4. By these runs that charge is never stable, and in a larger cell the defect may not keep it.", "N₂ is taken as no richer than at 1000 K and 1 bar, and all else is at 0 K. With the Fermi level less than 0.08 eV above the valence-band top its energy is below zero, so it would form until it had pushed the Fermi level back.", "The size correction reaches 1.6 eV, so the energy at a charge of −3 is less sure. The charge +1 is stable by only 0.07 eV, which is within this method's error, so it may not be stable at all. Only the nearest neighbours are listed, so longer bonds may be left out. HSE06 often makes so wide a gap too narrow, by a few tenths of an eV or, in the widest, by over 2 eV, so levels may lie further from one edge or both than is given, and one just inside the true gap may be missed. The edges' error also passes into the formation energies of charged states, and of those with a shallow or localised carrier.", "The remaining notes are on the crystal's structure and ground state.", "The crystal lies 161 meV per atom above another structure of this formula, a measured one (COD 2102550) in space group P6_3/m."]}, "run_times": {"this_property": ["Our DFT code, r²SCAN single point (14 atoms, 5×5×5 k-mesh): 6 s on 4 vCPUs (AMD EPYC).", "Our DFT code, HSE06 single point with band energies (14 atoms, 4×4×4 k-mesh, bands at 1 k-point): 15 s on 16 vCPUs (AMD EPYC).", "Our DFT code, r²SCAN single point with band energies (14 atoms, 6×6×6 k-mesh, bands at 4 k-points): 5 s on 4 vCPUs (AMD EPYC).", "Our DFT code, r²SCAN DFPT Γ-point phonons, permittivity and Born charges with their ground state (14 atoms, 5×5×5 k-mesh, further k-points of its own for the field's response): 12 s on 16 vCPUs (AMD EPYC).", "pydefect, finite-size charge corrections, 36 runs: 2 to 3 s each on 4 vCPUs, summing to 75 s.", "Its runs, timed or not, include those on the perfect crystal, and any on an element, but not those behind its hull of competing phases."]}}